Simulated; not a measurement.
{"property": "how strain changes a hop's barrier", "host": "zinc-blende CdTe", "formula": "CdTe", "defect": "an interstitial Hf", "symbol": "Hf_i", "method": "Plane-wave PAW DFT, in a supercell of 256 sites with one k-point away from Γ, Gaussian smearing of 0.01 eV and no symmetry, at 0 K and without vibrations, dispersion or spin–orbit coupling. The starts are the lowest form and the highest saddle of the lowest path for long-range travel that a search with elastic bands had found in r²SCAN, without strain and with an older build. r²SCAN relaxed the atoms to 0.005 eV/Å without strain, and to 0.01 at each strain of the series. The saddle, to twice those forces, came from a minimum-mode search that tested its curvature and order once but not its ends, and was mostly followed by relaxations across that mode and our own Newton steps along it. HSE06 and PBEsol each moved the atoms again, without strain. Each method has its own lattice and elastic constants, and its cutoff's middle is 450 eV in r²SCAN, 390 eV in HSE06 and 390 eV in PBEsol. Each relaxed cell was searched for lower electronic states. A strained one starts from the unstrained structure and magnetic order, so another form may come lower under strain. Dipoles come from the stress less the perfect supercell's, averaged over the defect's own symmetry. Charged formation energies have Kumagai and Oba's correction, with r²SCAN's static permittivity and its slope in the strain. Their dipoles take the band edge's own slope, in place of the program's estimated offset. A barrier is a plain difference of energies.", "known_error": "This kind missed its check against measurements. The main methods missed five measured migration volumes, all small, by 93% of their mean size on average. Only one was in a host with a gap, germanium, where r²SCAN has the right sign but over twice the size. No saddle's anisotropy was checked. A migration volume can depend on the supercell's size, mostly in oxides and Ge. In r²SCAN a larger supercell changed 13 of 77 migration volumes by over 10% and 0.5 Å³, with a median of 19% among those. Ten of them were among the 32 in oxides, and two among the five in Ge.", "definitions": "Strain and stress are positive in tension. The conventional cell's a lies along x and its b in the plane of x and y, and tensors are listed as xx, yy, zz, yz, xz and xy. The elastic dipole is minus the formation energy's slope in the strain, with the atoms' chemical potentials fixed. The relaxation volume is that energy's slope in the pressure, where 1 Å³ is 6.24 meV/GPa. It's the crystal's change of volume at a fixed number of sites. An atom's listed neighbours are only its nearest, and may leave out bonds that are over about a tenth longer. A charged defect's values depend on where its electrons go, and have the Fermi level tied to the valence band's top unless they name the conduction band. Where a strain splits either edge, dipoles and slopes take its mean. The barrier is the saddle's energy over the lowest form's, which needn't lie beside it, and leaves out the defect's formation. The migration dipole is the saddle's less the mean over the lowest form's orientations, and a positive migration volume means that pressure raises the barrier. Under biaxial strain the crystal is a film on the named plane with a free face, and under uniaxial stress a bar along the named direction with free sides, both by linear elasticity. Planes or directions that are alike in r²SCAN are listed apart where another method tells them apart. They may be alike only by chance. Otherwise that method's state has less symmetry, or a slight distortion was averaged away in r²SCAN, and then which of them is singled out is arbitrary. Slopes are for the printed orientation under each equivalent plane or direction. The series takes at each sign the one that lowers the energy most, as if the defect could turn, and does so for the form and the saddle separately, so it gives the easiest copy of this hop, which needn't be enough for long-range travel. The barrier's slopes hold only while a strain splits the lowest form's orientations by less than kT.", "notes": ["This charge needn't be the stable one at a given Fermi level.", "The series has no value for the saddle at a biaxial strain of -2%, a biaxial strain of -1% and a uniaxial strain of +1%, since its run didn't finish.", "The series has no value for the saddle at a biaxial strain of +1% and a biaxial strain of +2%, since the search left this saddle."], "host_crystal": {"space_group": "F-43m", "a_b_c_Å": {"r²SCAN": [6.557, 6.557, 6.557], "HSE06": [6.564, 6.564, 6.564], "PBEsol": [6.489, 6.489, 6.489]}, "volume_per_atom_Å3": {"r²SCAN": 35.25, "HSE06": 35.35, "PBEsol": 34.16}, "bulk_modulus_GPa": {"r²SCAN": 40, "HSE06": 40, "PBEsol": 41}, "elastic_constants_in_r²SCAN_GPa": {"C11": 52, "C12": 35, "C44": 20}, "band_gap_eV": {"r²SCAN": 1.17, "HSE06": 1.5, "PBEsol": 0.65}, "gap_under_pressure_meV_per_GPa": {"r²SCAN": 79.7, "HSE06": 86.0, "PBEsol": 70.5}}, "lowest_form": {"charge": 4, "net_spin_μB": 0, "structure_in_r²SCAN": {"point_group_within_0.04_Å": "-43m", "in_words": "One Hf lies between the sites, with 4 Te at 2.74 Å. The host's other largest moves are Cd by 0.57 Å, Cd by 0.57 Å, Cd by 0.57 Å and Cd by 0.57 Å.", "nearest_atoms_Å": ["Hf 0.00 0.00 0.00", "Te -1.58 -1.58 1.58", "Te 1.58 1.58 1.58", "Te 1.58 -1.58 -1.58", "Te -1.58 1.58 -1.58", "Cd -3.61 -3.61 3.61", "Cd 3.61 3.61 3.61", "Cd 3.61 -3.61 -3.61", "Cd -3.61 3.61 -3.61"]}, "Bader_charges_and_volumes_in_r²SCAN": "Hf +1.74 e and 17.5 Å³; the perfect host's Cd +0.62 e and 24.9 Å³; the perfect host's Te -0.62 e and 45.6 Å³", "elastic_dipole_eV": {"r²SCAN": [18.6, 18.6, 18.6, 0.0, 0.0, 0.0], "HSE06": [19.4, 19.4, 19.4, 0.0, 0.0, 0.0], "PBEsol": [17.5, 17.5, 17.5, 0.0, 0.0, 0.0]}, "relaxation_volume_Å3": {"r²SCAN": 74.1, "HSE06": 78.5, "PBEsol": 67.9}, "relaxation_volume_with_the_Fermi_level_at_the_conduction_band_Å3": {"r²SCAN": 125.1, "HSE06": 133.6, "PBEsol": 113.1}}, "saddle": {"charge": 4, "net_spin_μB": 0, "structure_in_r²SCAN": {"point_group_within_0.04_Å": "m", "in_words": "One Hf lies between the sites, with 3 Te at 2.71 to 2.77 Å. One Cd lies between the sites, with 4 Te at 2.82 to 2.91 Å and 2 Cd at 3.37 Å. A site of Cd, which in the perfect crystal has 4 neighbours at a mean 2.84 Å, is empty, with 1 Te at 2.40 Å and 3 Te at 2.83 to 2.89 Å from its middle. The host's other largest moves are Te by 0.46 Å, Cd by 0.39 Å, Cd by 0.35 Å and Cd by 0.35 Å.", "nearest_atoms_Å": ["Hf -0.53 0.53 -1.66", "Cd 0.25 -0.25 2.44", "Te 1.70 -1.70 0.50", "Te -1.33 -1.96 -2.40", "Te 1.96 1.33 -2.40", "Te -1.44 1.44 0.79", "Te -1.33 -1.95 4.11", "Te 1.95 1.33 4.11", "Cd 0.37 -3.62 2.31", "Cd 3.62 -0.37 2.31", "Cd -3.28 -0.44 2.64", "Cd 0.44 3.28 2.64", "Cd -3.27 3.27 -0.90"]}, "Bader_charges_and_volumes_in_r²SCAN": "Hf +1.79 e and 20.2 Å³; Cd +0.61 e and 22.1 Å³", "elastic_dipole_eV": {"r²SCAN": [13.3, 13.3, 11.3, 1.7, -1.7, 0.6], "HSE06": [13.9, 13.9, 11.8, 1.8, -1.8, 0.7], "PBEsol": [11.5, 11.5, 9.9, 2.1, -2.1, 1.0]}, "relaxation_volume_Å3": {"r²SCAN": 50.1, "HSE06": 53.6, "PBEsol": 42.3}, "relaxation_volume_with_the_Fermi_level_at_the_conduction_band_Å3": {"r²SCAN": 101.2, "HSE06": 108.7, "PBEsol": 87.5}}, "hop": {"largest_moves_between_its_ends": "Hf by (1.4, -1.4, 1.5) Å", "barrier_eV": {"r²SCAN": 1.71, "HSE06": 1.87, "PBEsol": 1.56}, "migration_dipole_eV": {"r²SCAN": [-5.4, -5.4, -7.3, 1.7, -1.7, 0.6], "HSE06": [-5.4, -5.4, -7.6, 1.8, -1.8, 0.7], "PBEsol": [-6.0, -6.0, -7.7, 2.1, -2.1, 1.0]}, "migration_volume_Å3": {"r²SCAN": -23.9, "HSE06": -24.9, "PBEsol": -25.5}, "slopes_of_the_barrier": {"meV_per_%_of_biaxial_strain": {"(0 0 1)": {"r²SCAN": 9, "HSE06": 10, "PBEsol": 17}, "(0 1 0), (1 0 0)": {"r²SCAN": 54, "HSE06": 60, "PBEsol": 55}}, "meV_per_%_of_strain_under_uniaxial_stress": {"[1 1 0]": {"r²SCAN": -1, "HSE06": -2, "PBEsol": -2}, "[1 -1 0]": {"r²SCAN": 11, "HSE06": 12, "PBEsol": 19}, "[1 0 -1], [0 1 1]": {"r²SCAN": 10, "HSE06": 12, "PBEsol": 7}, "[0 1 -1], [1 0 1]": {"r²SCAN": 44, "HSE06": 48, "PBEsol": 48}}}, "classical_rates_with_an_assumed_prefactor_of_1e13_per_s": {"at_400_°C": {"log10_of_hops_per_s": {"r²SCAN": 0.2, "HSE06": -1.0, "PBEsol": 1.3}, "factor_at_1_GPa_of_pressure": {"r²SCAN": 13.0, "HSE06": 15.0, "PBEsol": 16.0}, "range_of_the_methods_in_decades": 2.3}}}, "agreement_of_the_methods": "Each of the defect's volumes and slopes has 3 methods. Of the 10 that aren't close to zero, they agree on every sign, and their range is a median 17% of the largest size.", "series_in_r²SCAN": {"hydrostatic_pressure": {"volume_change_%": [-1.5, 0.0, 1.5], "pressure_GPa": [0.63, 0.0, -0.58], "lowest_form": {"mean_distance_from_Hf_to_its_4_nearest_Te_Å": [2.742, 2.744, 2.745]}, "saddle": {"mean_distance_from_Hf_to_its_3_nearest_Te_Å": [2.733, 2.733, 2.733]}, "barrier_eV": [1.618, 1.711, 1.798]}, "biaxial_strain_on_(0 0 1)_unless_another_is_named": {"strain_%": [-2.0, -1.0, 0.0, 1.0, 2.0], "stress_GPa": [-0.84, -0.41, 0.0, 0.38, 0.74], "volume_change_per_unit_strain": 0.65, "lowest_form": {"mean_distance_from_Hf_to_its_4_nearest_Te_Å": [2.741, 2.743, 2.744, 2.744, 2.745]}, "saddle": {"mean_distance_from_Hf_to_its_3_nearest_Te_Å": [null, null, 2.733, null, null]}, "barrier_eV": [null, null, 1.711, null, null]}, "uniaxial_stress_along_[1 1 0]_unless_another_is_named": {"strain_%": [-1.0, 0.0, 1.0], "stress_GPa": [-0.4, 0.0, 0.39], "volume_change_per_unit_strain": 0.33, "lowest_form": {"mean_distance_from_Hf_to_its_4_nearest_Te_Å": [2.743, 2.744, 2.744]}, "saddle": {"direction": ["[0 1 -1]", null, null], "mean_distance_from_Hf_to_its_3_nearest_Te_Å": [2.738, 2.733, null]}, "barrier_eV": [1.661, 1.711, null]}}, "run_times": ["r²SCAN relaxation and search for lower states of the perfect supercell, in the DFT code (256 atoms): 874 s on 32 vCPUs (Intel Xeon).", "r²SCAN relaxation and search for lower states, in the DFT code (257 atoms): 1,624 s on 32 vCPUs (AMD EPYC 9755).", "r²SCAN relaxations and searches for lower states under strain of the perfect supercell, in the DFT code, 5 runs (256 atoms): 649 to 2,309 s each on 32 vCPUs (AMD EPYC, AMD EPYC 9755, Intel Xeon 6975P-C).", "r²SCAN relaxations and searches for lower states under strain, in the DFT code (257 atoms): 11,733 s on 32 vCPUs (Intel Xeon 6975P-C).", "r²SCAN saddle search and search for lower states, in the DFT code (257 atoms): 5,913 s on 32 vCPUs (Intel Xeon 6975P-C).", "r²SCAN saddle searches and searches for lower states under strain, in the DFT code (257 atoms): 22,872 s on 32 vCPUs (AMD EPYC).", "HSE06 relaxation and search for lower states of the perfect supercell, in the DFT code (256 atoms): 171 s on one H100.", "HSE06 relaxation and search for lower states, in the DFT code (257 atoms): 203 s on one H100.", "HSE06 saddle search and search for lower states, in the DFT code (257 atoms): 205 s on one H100.", "PBEsol relaxation and search for lower states of the perfect supercell, in the DFT code (256 atoms): 576 s on 32 vCPUs (AMD EPYC 9755).", "PBEsol relaxation and search for lower states, in the DFT code (257 atoms): 882 s on 32 vCPUs (Intel Xeon 6975P-C).", "PBEsol saddle search and search for lower states, in the DFT code (257 atoms): 1,586 s on 32 vCPUs (AMD EPYC 9755)."]}